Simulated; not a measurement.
{"material": "amorphous SiO₂/largely crystalline HfO₂ with an oxide layer of 75% Na and 25% In", "family": "dipole layers between amorphous silica and largely crystalline hafnia", "design": {"dopant": "In", "codopant": "Na", "share": 75}, "added_cations_1e14_per_cm2": {"In": 1.81, "Na": 5.44}, "method": "Learned potentials made this structure. NEP89 quenched the two films, and PET-MAD relaxed them, and then, with every mass set to 25 u, melted the middle of the stack at 5000 K, held it at 3200 K for 4.5 ps, cooled it to 1400 K in 9 ps and then to 100 K, and relaxed it. r²SCAN at 500 eV (PAW, Γ point, dipole correction) then relaxed it for up to 12 steps, towards 0.12 eV/Å. Atoms tagged 0 stayed where the potentials put them, and those tagged 2 moved as one body. The undoped stacks' and crystalline oxides' values were calculated beforehand in the DFT code, with the same PAW files. A threshold shift is the vacuum step of a blank, which is the same stack with a layer of HfO₂, less this stack's.", "check_against_measurements": "This method missed its check: for six elements, differences between mean shifts were 0.32 V off, where 0.25 was allowed and predicting no change gives 0.44. That supports a large change's direction, and not its size. The other quantities are unchecked. No measured shift was compared for In. No measured shift was compared for Na.", "limits": "There is no silicon channel, gate metal or fixed charge, and the layer was put at the interface by hand. The potentials have no explicit long-range electrostatics. PET-MAD's energies favour large dipoles more than r²SCAN's do, so it probably exaggerates differences between layers. The slab's free faces can set its gap. The melt's height is fixed by an assumed volume for each oxide, which the added thickness mostly repeats.", "note": "This is one small glass. Its step scatters from glass to glass by 0.6 to 1.2 V, depending on the layer, so only the mean of many is a prediction. A state's shares are as the DFT code divides it among the atoms, and another division would give other shares.", "zero_of_the_shifts": "The blank only adds HfO₂ to HfO₂, which should shift nothing, yet its vacuum step lies 0.26 ± 0.05 V from that of the stack with no layer, for an unknown cause. So the zero of these shifts is unsure by about that much, and those from the blank were mostly more negative than the measured ones.", "threshold_shift_of_all_cells_V": {"mean": -1.382, "standard_error": 0.087, "cells": 126, "mean_from_the_stack_with_no_layer": -1.115}, "r2SCAN": {"vacuum_step_hafnia_less_silica_eV": 0.507, "slab_gap_eV": 3.359, "highest_filled_state_shares": {"O": 0.96, "Si": 0.0, "Hf": 0.04, "Na": 0.0, "In": 0.0}, "lowest_empty_state_shares": {"O": 0.62, "Si": 0.11, "Hf": 0.1, "Na": 0.04, "In": 0.13}, "threshold_shift_V": -2.187, "largest_force_left_eV_per_angstrom": 0.1, "dopants": {"In": {"effective_coordination_number": 4.92, "oxygen_bond_angstrom": 2.138, "share_of_its_oxygens_on_Si": 0.45, "share_of_its_oxygens_on_Hf": 0.64}, "Na": {"effective_coordination_number": 3.89, "oxygen_bond_angstrom": 2.354, "share_of_its_oxygens_on_Si": 0.67, "share_of_its_oxygens_on_Hf": 0.62}}, "Si_O_Si_bridges": 40, "oxygens_on_one_Si": 16, "O_O_bonds": 0}, "structure_from_the_learned_potentials": {"cell_angstrom": [10.5, 10.5, 29.0], "elements": "O O Si O O Si O Si Si O O O Si O O O O O O O O O O Si O O O O O Si Si O Si Si O O O O Si O O O O Si Si O Si Si Si O O Si Si O Si O O O Si O O O Si O Si O O Si O O O Si O O Hf O O O Hf O Hf O O O O O O Hf O O Hf O O O O O Hf O Hf O Hf O Hf O Hf Hf O Hf Hf Hf O Hf O O Hf O O Hf O Hf O Hf O O O O O O O O Hf Hf O Hf O O O O Hf O Hf O O O O Na Na Na O Na In O In O O O Na Na", "tags": "10111001000001111011110001100110010111100010001010000010110100100001101012122121121112211211112112221122221222212121212211221221111211122221121211111111111111", "positions_angstrom": [[6.86, 7.426, 11.439], [4.267, 9.809, 9.009], [3.326, 0.839, 12.157], [0.336, 9.146, 17.754], [2.56, 2.053, 13.015], [1.011, 0.326, 6.962], [6.202, 9.382, 7.089], [9.325, 10.428, 12.259], [4.406, 6.244, 7.43], [1.91, 1.123, 5.86], [3.037, 5.492, 7.821], [6.726, 3.792, 5.401], [10.164, 8.204, 6.849], [0.943, 6.084, 10.315], [0.757, 8.774, 15.172], [3.406, 9.886, 13.021], [7.953, 2.96, 11.963], [7.624, 4.59, 7.819], [2.247, 8.429, 9.996], [0.128, 9.597, 12.687], [8.84, 8.323, 16.239], [2.449, 0.445, 10.782], [8.337, 10.475, 8.079], [10.288, 6.881, 9.39], [7.386, 8.302, 9.128], [1.941, 3.775, 9.558], [8.394, 9.67, 11.12], [5.408, 3.419, 7.683], [9.9, 5.67, 8.385], [4.456, 8.778, 13.614], [0.343, 8.293, 13.655], [10.489, 1.35, 7.667], [3.357, 1.663, 6.387], [1.038, 4.466, 10.683], [8.288, 2.269, 6.747], [10.036, 3.893, 10.692], [1.568, 4.318, 12.171], [3.747, 5.616, 10.836], [7.969, 8.192, 10.63], [9.252, 4.658, 5.897], [2.946, 2.609, 7.668], [0.332, 9.541, 6.236], [4.688, 1.375, 11.606], [2.288, 4.052, 7.996], [7.985, 3.82, 6.429], [8.599, 2.178, 9.383], [9.096, 2.59, 10.919], [4.647, 9.438, 7.468], [2.693, 9.894, 9.568], [0.233, 6.815, 6.214], [1.908, 10.267, 8.186], [6.268, 4.406, 8.672], [8.918, 1.454, 7.986], [4.84, 5.424, 6.065], [2.088, 3.546, 13.589], [10.433, 8.205, 8.463], [4.525, 7.416, 12.607], [6.265, 4.142, 10.225], [7.622, 9.087, 7.742], [9.269, 7.206, 10.586], [4.16, 0.255, 6.615], [5.475, 5.844, 8.639], [10.148, 9.267, 16.288], [4.175, 7.852, 7.221], [10.364, 5.351, 6.852], [8.543, 8.26, 6.69], [1.026, 4.237, 6.995], [6.851, 0.317, 14.247], [6.314, 1.762, 13.847], [4.233, 2.712, 5.471], [9.851, 1.281, 11.519], [5.255, 3.833, 6.086], [5.405, 5.725, 17.583], [6.698, 0.713, 23.539], [8.351, 1.282, 16.965], [6.701, 4.212, 23.549], [1.447, 0.711, 23.539], [7.964, 8.291, 19.164], [2.743, 9.453, 23.17], [0.552, 5.519, 17.313], [5.622, 5.897, 11.161], [9.468, 2.461, 21.78], [5.255, 0.659, 19.973], [5.763, 4.277, 15.215], [10.056, 2.535, 17.685], [9.14, 7.713, 23.591], [6.746, 5.959, 21.587], [4.772, 5.892, 14.35], [4.918, 4.226, 19.944], [6.743, 9.463, 21.582], [0.844, 2.37, 19.23], [0.099, 0.657, 19.914], [5.016, 9.289, 17.936], [5.296, 7.782, 20.018], [6.747, 2.469, 21.585], [0.883, 3.462, 14.625], [0.901, 6.016, 19.136], [1.495, 5.957, 21.587], [2.745, 2.457, 23.173], [6.699, 7.714, 23.54], [6.656, 4.312, 16.943], [3.263, 4.588, 14.062], [7.994, 9.459, 23.165], [4.215, 9.455, 21.78], [0.081, 0.711, 22.065], [7.996, 2.459, 23.169], [6.149, 2.628, 17.903], [7.995, 5.96, 23.172], [2.744, 5.954, 23.174], [0.08, 7.71, 22.066], [3.888, 7.707, 23.597], [7.198, 3.539, 13.809], [3.893, 4.205, 23.599], [0.082, 7.658, 19.938], [5.329, 7.707, 22.069], [6.496, 6.84, 14.904], [4.218, 5.957, 21.786], [9.571, 9.342, 19.338], [1.447, 7.706, 23.542], [0.084, 4.21, 22.07], [0.402, 4.208, 19.895], [4.594, 6.116, 19.302], [9.14, 0.707, 23.59], [9.466, 9.461, 21.774], [5.9, 4.963, 12.852], [3.888, 0.702, 23.592], [1.498, 2.467, 21.586], [8.043, 0.25, 18.65], [8.717, 4.877, 14.209], [2.771, 6.637, 18.857], [6.349, 9.47, 19.272], [5.334, 4.209, 22.073], [7.048, 0.227, 15.836], [4.685, 2.378, 19.235], [2.77, 2.248, 18.716], [4.22, 2.459, 21.786], [1.493, 9.458, 21.583], [9.143, 4.208, 23.593], [5.329, 0.707, 22.067], [9.781, 0.314, 16.061], [8.367, 6.662, 15.218], [1.45, 4.21, 23.548], [8.335, 5.377, 16.837], [9.468, 5.96, 21.783], [1.427, 7.267, 13.093], [3.1, 9.286, 19.739], [2.683, 8.26, 16.674], [6.078, 8.662, 16.174], [9.43, 7.514, 13.702], [9.919, 5.681, 12.547], [10.071, 4.064, 16.133], [8.291, 0.155, 13.465], [2.62, 7.184, 11.498], [8.032, 2.948, 15.786], [4.048, 7.898, 14.927], [5.876, 9.561, 13.806], [6.621, 1.028, 10.954], [3.973, 3.25, 10.746]]}, "structure_after_r2SCAN": {"cell_angstrom": [10.5, 10.5, 29.0], "elements": "O O Si O O Si O Si Si O O O Si O O O O O O O O O O Si O O O O O Si Si O Si Si O O O O Si O O O O Si Si O Si Si Si O O Si Si O Si O O O Si O O O Si O Si O O Si O O O Si O O Hf O O O Hf O Hf O O O O O O Hf O O Hf O O O O O Hf O Hf O Hf O Hf O Hf Hf O Hf Hf Hf O Hf O O Hf O O Hf O Hf O Hf O O O O O O O O Hf Hf O Hf O O O O Hf O Hf O O O O Na Na Na O Na In O In O O O Na Na", "tags": "10111001000001111011110001100110010111100010001010000010110100100001101012122121121112211211112112221122221222212121212211221221111211122221121211111111111111", "positions_angstrom": [[6.824, 7.374, 11.418], [4.267, 9.809, 9.009], [3.237, 0.763, 12.173], [0.189, 8.997, 17.841], [2.462, 1.921, 13.09], [1.011, 0.326, 6.962], [6.202, 9.382, 7.089], [9.276, 10.35, 12.303], [4.406, 6.244, 7.43], [1.91, 1.123, 5.86], [3.037, 5.492, 7.821], [6.726, 3.792, 5.401], [10.164, 8.204, 6.849], [0.916, 6.053, 10.334], [0.666, 8.704, 15.237], [3.367, 9.804, 13.015], [7.905, 2.896, 11.987], [7.624, 4.59, 7.819], [2.281, 8.363, 9.965], [0.029, 9.45, 12.734], [8.742, 8.174, 16.306], [2.374, 0.361, 10.795], [8.337, 10.475, 8.079], [10.288, 6.881, 9.39], [7.386, 8.302, 9.128], [1.893, 3.766, 9.536], [8.322, 9.629, 11.167], [5.408, 3.419, 7.683], [9.9, 5.67, 8.385], [4.417, 8.692, 13.609], [0.273, 8.163, 13.733], [10.489, 1.35, 7.667], [3.357, 1.663, 6.387], [1.002, 4.432, 10.689], [8.288, 2.269, 6.747], [10.017, 3.831, 10.756], [1.63, 4.209, 12.134], [3.733, 5.593, 10.823], [7.94, 8.155, 10.633], [9.252, 4.658, 5.897], [2.946, 2.609, 7.668], [0.332, 9.541, 6.236], [4.563, 1.362, 11.603], [2.288, 4.052, 7.996], [7.985, 3.82, 6.429], [8.599, 2.178, 9.383], [9.057, 2.533, 10.948], [4.647, 9.438, 7.468], [2.686, 9.849, 9.562], [0.233, 6.815, 6.214], [1.908, 10.267, 8.186], [6.268, 4.406, 8.672], [8.918, 1.454, 7.986], [4.84, 5.424, 6.065], [2.041, 3.443, 13.602], [10.433, 8.205, 8.463], [4.488, 7.341, 12.613], [6.267, 4.127, 10.222], [7.622, 9.087, 7.742], [9.264, 7.22, 10.57], [4.16, 0.255, 6.615], [5.475, 5.844, 8.639], [10.036, 9.144, 16.366], [4.175, 7.852, 7.221], [10.364, 5.351, 6.852], [8.543, 8.26, 6.69], [1.026, 4.237, 6.995], [6.791, 0.206, 14.264], [6.257, 1.637, 13.794], [4.233, 2.712, 5.471], [9.796, 1.207, 11.559], [5.255, 3.833, 6.086], [5.116, 5.482, 17.582], [6.396, 0.428, 23.56], [8.154, 1.114, 17.078], [6.399, 3.928, 23.57], [1.145, 0.426, 23.56], [7.706, 8.029, 19.169], [2.441, 9.169, 23.191], [0.307, 5.307, 17.318], [5.598, 5.84, 11.205], [9.166, 2.176, 21.801], [4.996, 0.376, 19.99], [5.662, 4.151, 15.229], [9.861, 2.317, 17.741], [8.838, 7.428, 23.612], [6.444, 5.675, 21.608], [4.71, 5.799, 14.405], [4.686, 3.943, 19.96], [6.441, 9.178, 21.603], [0.638, 2.098, 19.318], [-0.18, 0.406, 19.946], [4.813, 9.062, 17.884], [4.982, 7.524, 20.018], [6.445, 2.184, 21.606], [0.759, 3.475, 14.553], [0.622, 5.745, 19.177], [1.193, 5.672, 21.608], [2.443, 2.172, 23.194], [6.397, 7.429, 23.562], [6.447, 4.117, 17.021], [3.208, 4.476, 14.088], [7.692, 9.175, 23.187], [3.913, 9.171, 21.801], [-0.221, 0.426, 22.087], [7.694, 2.174, 23.191], [5.974, 2.383, 17.935], [7.693, 5.675, 23.193], [2.442, 5.67, 23.196], [-0.222, 7.425, 22.087], [3.586, 7.422, 23.618], [7.108, 3.439, 13.869], [3.591, 3.92, 23.62], [-0.192, 7.388, 19.948], [5.027, 7.422, 22.09], [6.442, 6.722, 14.934], [3.916, 5.672, 21.808], [9.315, 9.084, 19.38], [1.145, 7.422, 23.563], [-0.218, 3.925, 22.091], [0.133, 3.937, 19.915], [4.336, 5.825, 19.338], [8.838, 0.422, 23.612], [9.164, 9.176, 21.795], [5.838, 4.883, 12.885], [3.586, 0.417, 23.614], [1.196, 2.182, 21.607], [7.795, -0.003, 18.681], [8.644, 4.69, 14.344], [2.502, 6.306, 18.962], [6.078, 9.186, 19.298], [5.032, 3.924, 22.094], [6.893, 0.09, 15.849], [4.485, 2.098, 19.256], [2.556, 1.99, 18.777], [3.918, 2.175, 21.807], [1.191, 9.173, 21.604], [8.841, 3.923, 23.614], [5.027, 0.422, 22.088], [9.597, 0.17, 16.139], [8.287, 6.486, 15.358], [1.148, 3.925, 23.569], [8.09, 5.209, 16.942], [9.166, 5.675, 21.804], [1.417, 7.202, 13.148], [2.684, 8.887, 19.809], [2.78, 8.474, 16.679], [6.03, 8.537, 16.192], [9.434, 7.281, 13.837], [10.266, 5.34, 13.063], [9.894, 3.82, 16.186], [8.256, 0.077, 13.522], [2.576, 7.136, 11.517], [7.853, 2.771, 15.843], [4.01, 7.836, 14.934], [5.845, 9.463, 13.743], [6.572, 0.98, 11.322], [3.912, 3.248, 10.78]]}, "run_times": ["melt and quench of 2 cells with the learned potential PET-MAD, 64 runs (158 atoms): 2,750 to 7,012 s each on 4 vCPUs (AMD EPYC, Intel Xeon).", "r²SCAN relaxation, 126 runs (158 atoms): 117 to 786 s each on 16 vCPUs (AMD EPYC, Intel Xeon).", "HSE06 single point, 4 runs (158 atoms): 365 to 646 s each on 16 vCPUs (AMD EPYC)."]}